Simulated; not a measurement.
{"material": "BaZr₀.₂₅Sn₀.₇₅O₃/PbHf₀.₇₅Sn₀.₂₅O₃ on BaZr₀.₂₅Sn₀.₇₅O₃(001)", "family": "junctions of perovskite oxides", "design": {"substrate": "BaZr0.25Sn0.75O3", "face": "001", "first": "BaZr0.25Sn0.75O3", "second": "PbHf0.75Sn0.25O3"}, "junction": "BaZr₀.₂₅Sn₀.₇₅O₃/PbHf₀.₇₅Sn₀.₂₅O₃ on BaZr₀.₂₅Sn₀.₇₅O₃(001)", "structure": "perovskite", "substrate": "BaZr₀.₂₅Sn₀.₇₅O₃", "face": "(001)", "method": {"program": "dft", "version": "0.2.0 for most permittivities and relaxations of superlattices", "settings": "PAW at 520 eV. Each layer is relaxed in r²SCAN as a strained bulk crystal. Its band edges are those of a dielectric-dependent hybrid, which is PBE0 with its share of exact exchange set once to the inverse of the layer's electronic permittivity in r²SCAN. r²SCAN adds the shifts from a finer k-mesh and from spin–orbit coupling. The potentials at the atoms of an r²SCAN superlattice line up the two layers, whose middles are held while the interfaces relax, and the barriers are the mean of its two interfaces'."}, "check_against_measurements": {"summary": "The barrier for holes was compared with five measured junctions (Schafranek et al., 2011; Treske et al., 2015; Baniecki et al., 2017; Kim et al., 2019; Hoffmann et al., 2026), which are too few for a verdict. Two of the five are photoemission values that their authors think 0.3 and 0.4 eV too small, and two more junctions were left out since laboratories disagree. Its mean error was 0.58 eV in a value, more than the measured values' mean size of 0.34 eV, and 0.43 eV in a change between two junctions, which beats predicting no change (0.73 eV) only through one of the five. Two barriers calculated as 1.1 eV were measured as 0.16 and 0.30 eV, and one calculated as −0.54 eV as 0.15 eV. HSE06, which hadn't been chosen beforehand, did better on the same five, with 0.37 eV in a value and 0.16 eV in a change. The barrier for electrons did worse than predicting no change, with a mean error of 1.2 eV on six junctions, whose values were derived from valence offsets and gaps, or from tunnelling fits that their authors call underestimates (Kim et al., 2017 and 2019; Cho et al., 2021). Alloys and the gaps are unchecked.", "properties": {"barrier for holes": {"bar": "missed, with too few cases, an error in a change of 0.43 eV, against a bar of 0.35 and 0.73 for predicting no change, and an error in a value of 0.58 eV, against a bar of 0.17", "least_change_taken_as_resolved": "0.75 eV"}}, "failed": {"barrier for electrons": "an error in a change of 0.83 eV, against a bar of 0.13 and 0.27 for predicting no change"}}, "warnings": "An alloy is one small ordered cell, the interfaces are undoped, and the atoms don't vibrate. Whether a layer could be grown, or would relax its strain, separate or take another structure, is untested. Each bulk layer keeps a centre of inversion, so a ferroelectric is calculated unpolarised. The superlattice's free planes can polarise. In five junctions with a titanate, barring their moves in the plane changed the r²SCAN line-up by up to 0.05 eV. Relaxed in the DFT code's r²SCAN, eleven alloys' lattice constants lay from 0.1% below to 0.8% above the interpolated ones, so an alloy's strains can be out by that much. Two B cations in equal amounts are in rock-salt order, whose gap may be far from a random alloy's. The layers share an AO plane at one interface and a BO₂ plane at the other, and the barriers are the mean of the two. Those planes leave no charge even where the cations' valences differ, so any electron gas is left out.", "definitions": "The barrier for electrons is the second layer's conduction edge less the first's, and that for holes is the first's valence edge less the second's. Of the four methods, the last is the result, and the only one that the check against measurements speaks of. The substrate only sets the lattice in the plane. Strain is positive under tension, against a lattice that in an alloy is interpolated linearly between calculated ones.", "barriers_from_the_first_layer_into_the_second_eV": {"r²SCAN": {"electrons": 0.182, "holes": -0.571}, "HSE06": {"electrons": 0.156, "holes": -0.913}, "dielectric-dependent hybrid": {"electrons": 0.013, "holes": -1.184}, "that hybrid with spin–orbit coupling": {"electrons": -0.329, "holes": -1.172}}, "calculated_alignment": "straddling (type I)", "layers": [{"material": "BaZr₀.₂₅Sn₀.₇₅O₃", "is_an_ordered_model_of_an_alloy": true, "strains_along_the_cell_vectors_in_the_plane_percent": [0.0, 0.0], "principal_strains_in_the_plane_percent": [0.0, 0.0], "strain_along_the_growth_percent": -0.03, "mean_bonds_A": {"Zr–O": 2.091, "Sn–O": 2.069}, "mean_B_O_B_angles_degrees": {"in the plane": 180.0, "across the plane": 180.0}, "electronic_permittivity_r2scan": 4.28, "share_of_exact_exchange": 0.234, "orbitals_of_the_edges_r2scan": {"valence": {"O 2p": 1.0}, "conduction": {"O 2s": 0.209, "O 2p": 0.183, "Zr 5s": 0.028, "Zr 4d": 0.007, "Sn 5s": 0.5, "Ba 5s": 0.009, "Ba 6s": 0.058}}, "gap_eV": {"r²SCAN": 3.115, "HSE06": 4.066, "dielectric-dependent hybrid": 4.645, "that hybrid with spin–orbit coupling": 4.646}, "structure_before_relaxing_A": {"symbols": ["O", "O", "O", "O", "O", "O", "O", "O", "O", "O", "O", "O", "Zr", "Sn", "Sn", "Sn", "Ba", "Ba", "Ba", "Ba"], "cell": [[5.868, 0.0, 0.0], [0.0, 5.868, 0.0], [0.0, 0.0, 8.299]], "positions": [[1.3203, 1.6137, -0.207465], [4.2543, 1.3203, 0.207465], [1.6137, 4.5477, -0.207465], [4.5477, 4.2543, 0.207465], [0.293414, 0.0, 2.07475], [2.640586, 2.934, 2.07475], [1.3203, 1.6137, 4.356965], [4.2543, 1.3203, 3.942035], [1.6137, 4.5477, 4.356965], [4.5477, 4.2543, 3.942035], [-0.293414, 0.0, 6.22425], [3.227414, 2.934, 6.22425], [0.0, 0.0, 0.0], [2.934, 2.934, 0.0], [0.0, 0.0, 4.1495], [2.934, 2.934, 4.1495], [2.934, 0.0, 2.07475], [0.0, 2.934, 2.07475], [2.934, 0.0, 6.22425], [0.0, 2.934, 6.22425]]}, "structure_after_relaxing_A": {"symbols": ["O", "O", "O", "O", "O", "O", "O", "O", "O", "O", "O", "O", "Zr", "Sn", "Sn", "Sn", "Ba", "Ba", "Ba", "Ba"], "cell": [[5.868, 0.0, 0.0], [0.0, 5.868, 0.0], [-2.6e-05, -2.3e-05, 8.296614]], "positions": [[1.477197, 1.477112, 8.296171], [4.390861, 1.477228, 0.000635], [1.477113, 4.390749, 8.295979], [4.390777, 4.390864, 0.000443], [0.000749, -0.000104, 2.096222], [2.932994, 2.934155, 2.085956], [1.46819, 1.468084, 4.148935], [4.399895, 1.468196, 4.147519], [1.468079, 4.399781, 4.149096], [4.399785, 4.399893, 4.147679], [5.867226, 8.1e-05, 6.200393], [2.934981, 2.933822, 6.210659], [-0.0, 0.0, 0.0], [2.934, 2.934, 0.0], [-1.3e-05, -1.2e-05, 4.148307], [2.933987, 2.933988, 4.148307], [2.933842, -2.5e-05, 2.09527], [2.8e-05, 2.934008, 2.095267], [2.934132, 2e-06, 6.201344], [-5.3e-05, 2.933969, 6.201347]]}}, {"material": "PbHf₀.₇₅Sn₀.₂₅O₃", "is_an_ordered_model_of_an_alloy": true, "strains_along_the_cell_vectors_in_the_plane_percent": [1.17, 1.17], "principal_strains_in_the_plane_percent": [1.17, 1.17], "strain_along_the_growth_percent": -1.19, "mean_bonds_A": {"Hf–O": 2.091, "Sn–O": 2.08}, "mean_B_O_B_angles_degrees": {"in the plane": 161.9, "across the plane": 158.0}, "electronic_permittivity_r2scan": 5.68, "share_of_exact_exchange": 0.176, "orbitals_of_the_edges_r2scan": {"valence": {"O 2p": 0.759, "Pb 6s": 0.226, "Pb 6p": 0.007}, "conduction": {"O 2s": 0.149, "O 2p": 0.042, "Hf 5s": 0.007, "Hf 5d": 0.04, "Pb 6p": 0.758}}, "gap_eV": {"r²SCAN": 2.725, "HSE06": 3.309, "dielectric-dependent hybrid": 3.474, "that hybrid with spin–orbit coupling": 3.145}, "structure_before_relaxing_A": {"symbols": ["O", "O", "O", "O", "O", "O", "O", "O", "O", "O", "O", "O", "Hf", "Hf", "Hf", "Sn", "Pb", "Pb", "Pb", "Pb"], "cell": [[5.868, 0.0, 0.0], [0.0, 5.868, 0.0], [0.0, 0.0, 8.144839]], "positions": [[1.3203, 1.6137, -0.203632], [4.2543, 1.3203, 0.203632], [1.6137, 4.5477, -0.203632], [4.5477, 4.2543, 0.203632], [0.293384, 0.0, 2.03621], [2.640616, 2.934, 2.03621], [1.3203, 1.6137, 4.276051], [4.2543, 1.3203, 3.868788], [1.6137, 4.5477, 4.276051], [4.5477, 4.2543, 3.868788], [-0.293384, 0.0, 6.108629], [3.227384, 2.934, 6.108629], [0.0, 0.0, 0.0], [2.934, 2.934, 0.0], [0.0, 0.0, 4.072419], [2.934, 2.934, 4.072419], [2.934, 0.0, 2.03621], [0.0, 2.934, 2.03621], [2.934, 0.0, 6.108629], [0.0, 2.934, 6.108629]]}, "structure_after_relaxing_A": {"symbols": ["O", "O", "O", "O", "O", "O", "O", "O", "O", "O", "O", "O", "Hf", "Hf", "Hf", "Sn", "Pb", "Pb", "Pb", "Pb"], "cell": [[5.868, 0.0, 0.0], [0.0, 5.868, 0.0], [0.002539, -0.000404, 8.104353]], "positions": [[1.428265, 1.508942, 7.784338], [4.358098, 1.425646, 0.320648], [1.512441, 4.44195, 7.783705], [4.442274, 4.358655, 0.320014], [0.393139, 0.000243, 2.030221], [2.539493, 2.930121, 2.039918], [1.442718, 1.501168, 4.385048], [4.366363, 1.441268, 3.720177], [1.504176, 4.426328, 4.384176], [4.427821, 4.366428, 3.719305], [5.4774, -0.000647, 6.074132], [3.331046, 2.937475, 6.064435], [0.0, 0.0, 0.0], [2.934, 2.934, 0.0], [0.001269, -0.000202, 4.052176], [2.935269, 2.933798, 4.052176], [3.028302, 0.006738, 2.032939], [-0.105486, 2.936236, 2.031788], [2.842236, -0.007142, 6.071414], [0.108025, 2.931361, 6.072565]]}}], "superlattice": {"thicknesses_A": {"BaZr₀.₂₅Sn₀.₇₅O₃": 22.8, "PbHf₀.₇₅Sn₀.₂₅O₃": 26.3}, "atoms_held": [1, 3, 6, 8, 11, 14, 17, 20, 23, 26, 29, 31, 34, 36, 39, 42, 45, 48, 51, 53, 56, 59, 63, 66, 70, 73, 76, 79, 82, 85, 89, 92, 95, 98, 102, 105, 108, 111, 115, 118], "structure_before_relaxing_A": {"symbols": ["O", "O", "O", "O", "O", "O", "O", "O", "O", "O", "O", "O", "O", "O", "O", "O", "O", "O", "O", "O", "O", "O", "O", "O", "O", "O", "O", "O", "O", "O", "O", "O", "O", "Zr", "Zr", "Zr", "Sn", "Sn", "Sn", "Sn", "Sn", "Sn", "Sn", "Sn", "Ba", "Ba", "Ba", "Ba", "Ba", "Ba", "Ba", "Ba", "Ba", "Ba", "Ba", "O", "O", "O", "O", "O", "O", "O", "O", "O", "O", "O", "O", "O", "O", "O", "O", "O", "O", "O", "O", "O", "O", "O", "O", "O", "O", "O", "O", "O", "O", "O", "O", "O", "O", "O", "O", "O", "O", "O", "Hf", "Hf", "Hf", "Hf", "Hf", "Hf", "Hf", "Hf", "Hf", "Hf", "Sn", "Sn", "Sn", "Pb", "Pb", "Pb", "Pb", "Pb", "Pb", "Pb", "Pb", "Pb", "Pb", "Pb", "Pb", "Pb"], "cell": [[5.868, 0.0, 0.0], [0.0, 5.868, 0.0], [0.00818, -0.001376, 49.154836]], "positions": [[1.485403, 1.475759, 49.154393], [1.477197, 1.477112, 8.296171], [1.477171, 1.477089, 16.592785], [4.390835, 1.477205, 8.297249], [4.390809, 1.477182, 16.593863], [1.485319, 4.389396, 49.154201], [1.477113, 4.390749, 8.295979], [1.477087, 4.390726, 16.592593], [4.390751, 4.390841, 8.297057], [4.390725, 4.390818, 16.593671], [0.000749, 5.867896, 2.096222], [5.868723, -0.000127, 10.392836], [5.868697, -0.00015, 18.68945], [2.932994, 2.934155, 2.085956], [2.932968, 2.934132, 10.38257], [2.932942, 2.934109, 18.679184], [1.46819, 1.468084, 4.148935], [1.468164, 1.468061, 12.445549], [1.468138, 1.468038, 20.742163], [4.399895, 1.468196, 4.147519], [4.399869, 1.468173, 12.444133], [4.399843, 1.46815, 20.740747], [1.468079, 4.399781, 4.149096], [1.468053, 4.399758, 12.44571], [1.468027, 4.399735, 20.742324], [4.399785, 4.399893, 4.147679], [4.399759, 4.39987, 12.444293], [4.399733, 4.399847, 20.740907], [5.867226, 8.1e-05, 6.200393], [5.8672, 5.8e-05, 14.497007], [2.934981, 2.933822, 6.210659], [2.934955, 2.933799, 14.507273], [2.934929, 2.933776, 22.803887], [-0.0, 0.0, -0.0], [5.867974, -2.3e-05, 8.296614], [5.867948, -4.6e-05, 16.593228], [2.933974, 2.933977, 8.296614], [2.933948, 2.933954, 16.593228], [5.867987, -1.2e-05, 4.148307], [5.867961, -3.5e-05, 12.444921], [5.867935, -5.8e-05, 20.741535], [2.933987, 2.933988, 4.148307], [2.933961, 2.933965, 12.444921], [2.933935, 2.933942, 20.741535], [2.933842, -2.5e-05, 2.09527], [2.933816, -4.8e-05, 10.391884], [2.93379, -7.1e-05, 18.688498], [5.868028, 2.934008, 2.095267], [5.868002, 2.933985, 10.391881], [5.867976, 2.933962, 18.688495], [2.934132, 2e-06, 6.201344], [2.934106, -2.1e-05, 14.497958], [5.867947, 2.933969, 6.201347], [5.867921, 2.933946, 14.497961], [5.867895, 2.933923, 22.794575], [1.426289, 1.509182, 24.521762], [1.428828, 1.508778, 32.626115], [1.431367, 1.508374, 40.730468], [4.358661, 1.425482, 25.162425], [4.3612, 1.425078, 33.266778], [4.363739, 1.424674, 41.371131], [4.358098, 1.425646, 0.320648], [1.510465, 4.44219, 24.521129], [1.513004, 4.441786, 32.625482], [1.515543, 4.441382, 40.729835], [4.442837, 4.358491, 25.161791], [4.445376, 4.358087, 33.266144], [4.447915, 4.357683, 41.370497], [4.442274, 4.358655, 0.320014], [0.393702, 7.9e-05, 26.871998], [0.396241, -0.000325, 34.976351], [0.39878, -0.000729, 43.080704], [2.540056, 2.929957, 26.881695], [2.542595, 2.929553, 34.986048], [2.545134, 2.929149, 43.090401], [1.443281, 1.501004, 29.226825], [1.44582, 1.5006, 37.331178], [1.448359, 1.500196, 45.435531], [4.366926, 1.441104, 28.561954], [4.369465, 1.4407, 36.666307], [4.372004, 1.440296, 44.77066], [1.504739, 4.426164, 29.225953], [1.507278, 4.42576, 37.330306], [1.509817, 4.425356, 45.434659], [4.428384, 4.366264, 28.561082], [4.430923, 4.36586, 36.665435], [4.433462, 4.365456, 44.769788], [5.475424, -0.000407, 22.811556], [5.477963, -0.000811, 30.915909], [5.480502, 5.866785, 39.020262], [5.483041, 5.866381, 47.124615], [3.331609, 2.937311, 30.906212], [3.334148, 2.936907, 39.010565], [3.336687, 2.936503, 47.114918], [5.868563, -0.000164, 24.841777], [5.871102, -0.000568, 32.94613], [5.873641, -0.000972, 41.050483], [2.934563, 2.933836, 24.841777], [2.937102, 2.933432, 32.94613], [2.939641, 2.933028, 41.050483], [2.934, 2.934, 0.0], [5.869832, -0.000366, 28.893953], [5.872371, -0.00077, 36.998306], [5.87491, -0.001174, 45.102659], [2.935832, 2.933634, 28.893953], [2.938371, 2.93323, 36.998306], [2.94091, 2.932826, 45.102659], [3.028865, 0.006574, 26.874716], [3.031404, 0.00617, 34.979069], [3.033943, 0.005766, 43.083422], [5.763077, 2.936072, 26.873565], [5.765616, 2.935668, 34.977918], [5.768155, 2.935264, 43.082271], [2.84026, 5.861098, 22.808838], [2.842799, 5.860694, 30.913191], [2.845338, 5.86029, 39.017544], [2.847877, 5.859886, 47.121897], [0.108588, 2.931197, 30.914342], [0.111127, 2.930793, 39.018695], [0.113666, 2.930389, 47.123048]]}, "structure_after_relaxing_A": {"symbols": ["O", "O", "O", "O", "O", "O", "O", "O", "O", "O", "O", "O", "O", "O", "O", "O", "O", "O", "O", "O", "O", "O", "O", "O", "O", "O", "O", "O", "O", "O", "O", "O", "O", "Zr", "Zr", "Zr", "Sn", "Sn", "Sn", "Sn", "Sn", "Sn", "Sn", "Sn", "Ba", "Ba", "Ba", "Ba", "Ba", "Ba", "Ba", "Ba", "Ba", "Ba", "Ba", "O", "O", "O", "O", "O", "O", "O", "O", "O", "O", "O", "O", "O", "O", "O", "O", "O", "O", "O", "O", "O", "O", "O", "O", "O", "O", "O", "O", "O", "O", "O", "O", "O", "O", "O", "O", "O", "O", "O", "Hf", "Hf", "Hf", "Hf", "Hf", "Hf", "Hf", "Hf", "Hf", "Hf", "Sn", "Sn", "Sn", "Pb", "Pb", "Pb", "Pb", "Pb", "Pb", "Pb", "Pb", "Pb", "Pb", "Pb", "Pb", "Pb"], "cell": [[5.868, 0.0, 0.0], [0.0, 5.868, 0.0], [0.00818, -0.001376, 49.154836]], "positions": [[1.332788, 1.617596, 49.062756], [1.477197, 1.477112, 8.296171], [1.479294, 1.472897, 16.56894], [4.390835, 1.477205, 8.297249], [4.394384, 1.480589, 16.612575], [1.573178, 4.500453, 49.116386], [1.477113, 4.390749, 8.295979], [1.474408, 4.387519, 16.565275], [4.390751, 4.390841, 8.297057], [4.387397, 4.391647, 16.603157], [0.084116, 5.890494, 2.121361], [5.868723, -0.000127, 10.392836], [5.926641, -0.013088, 18.678618], [2.849964, 2.929084, 2.109304], [2.932968, 2.934132, 10.38257], [2.866277, 2.942434, 18.666807], [1.484489, 1.451266, 4.210921], [1.468164, 1.468061, 12.445549], [1.453706, 1.486238, 20.761351], [4.415206, 1.484203, 4.138357], [4.399869, 1.468173, 12.444133], [4.426041, 1.48696, 20.644354], [1.447665, 4.381457, 4.202597], [1.468053, 4.399758, 12.44571], [1.519988, 4.444475, 20.821848], [4.38416, 4.416134, 4.124871], [4.399759, 4.39987, 12.444293], [4.426845, 4.377188, 20.636449], [5.843994, -0.002496, 6.210907], [5.8672, 5.8e-05, 14.497007], [2.960698, 2.938753, 6.220109], [2.934955, 2.933799, 14.507273], [3.037761, 3.064878, 22.762543], [0.003753, -0.026733, 0.030085], [5.867974, -2.3e-05, 8.296614], [5.873864, -0.00265, 16.586541], [2.933974, 2.933977, 8.296614], [2.93055, 2.932632, 16.585472], [5.87371, -2.8e-05, 4.165289], [5.867961, -3.5e-05, 12.444921], [5.839233, 0.003052, 20.723788], [2.92675, 2.933895, 4.165522], [2.933961, 2.933965, 12.444921], [2.950424, 2.90641, 20.718643], [2.938346, -0.000106, 2.135961], [2.933816, -4.8e-05, 10.391884], [2.93189, -0.007163, 18.685194], [5.86738, 2.919748, 2.128034], [5.868002, 2.933985, 10.391881], [5.870056, 2.929977, 18.660188], [2.936285, -0.000457, 6.2124], [2.934106, -2.1e-05, 14.497958], [5.865599, 2.933623, 6.211598], [5.867921, 2.933946, 14.497961], [5.840183, 2.913674, 22.744874], [1.370725, 1.573105, 24.723049], [1.428828, 1.508778, 32.626115], [1.364082, 1.56242, 40.749965], [4.351643, 1.398781, 24.945515], [4.3612, 1.425078, 33.266778], [4.302123, 1.375882, 41.332903], [4.250154, 1.34914, 0.160514], [1.672477, 4.571515, 24.659623], [1.513004, 4.441786, 32.625482], [1.524257, 4.463308, 40.745936], [4.569737, 4.254793, 24.99842], [4.445376, 4.358087, 33.266144], [4.439723, 4.357927, 41.340601], [4.481683, 4.316754, 0.144479], [0.359983, -0.177685, 26.862935], [0.396241, -0.000325, 34.976351], [0.300432, 0.173976, 43.08117], [2.665714, 3.128099, 26.883011], [2.542595, 2.929553, 34.986048], [2.542437, 2.860139, 43.076388], [1.464773, 1.493755, 29.145404], [1.44582, 1.5006, 37.331178], [1.292409, 1.626766, 45.318552], [4.381006, 1.449112, 28.625578], [4.369465, 1.4407, 36.666307], [4.231016, 1.331771, 44.858187], [1.568123, 4.461904, 29.190809], [1.507278, 4.42576, 37.330306], [1.562247, 4.477138, 45.321181], [4.51049, 4.308034, 28.620425], [4.430923, 4.36586, 36.665435], [4.465827, 4.322698, 44.894673], [5.881773, -0.036827, 22.760352], [5.534561, -0.133047, 30.906983], [5.480502, 5.866785, 39.020262], [5.556323, 6.068559, 47.120167], [3.344255, 2.949173, 30.917618], [3.334148, 2.936907, 39.010565], [3.152948, 2.740528, 47.112232], [5.848686, 0.018123, 24.834422], [5.871102, -0.000568, 32.94613], [5.864239, -0.039575, 41.027127], [2.913843, 2.861337, 24.838084], [2.937102, 2.933432, 32.94613], [2.969279, 2.939294, 41.039001], [2.964602, 2.966874, 0.02244], [5.822701, 0.068097, 28.894796], [5.872371, -0.00077, 36.998306], [5.921784, -0.099902, 45.094264], [2.956161, 2.919506, 28.914032], [2.938371, 2.93323, 36.998306], [2.935322, 2.954241, 45.081635], [2.797362, -0.250568, 26.80626], [3.031404, 0.00617, 34.979069], [3.097625, 0.044316, 43.081844], [5.747846, 3.087323, 26.877527], [5.765616, 2.935668, 34.977918], [5.943857, 2.671754, 43.123396], [2.697324, 5.625275, 22.720459], [2.777872, 5.884879, 30.899109], [2.845338, 5.86029, 39.017544], [3.119025, 6.109838, 47.141129], [0.049459, 3.116628, 30.878075], [0.111127, 2.930793, 39.018695], [0.144765, 2.728181, 47.144273]]}}, "run_times": ["r²SCAN relaxation of a strained layer in the DFT code, 4 runs (20 atoms): 58 to 111 s each on 16 vCPUs (Intel Xeon).", "r²SCAN bands and permittivity of a strained layer in the DFT code, 2 runs (20 atoms): 158 to 236 s each on 16 vCPUs (Intel Xeon).", "r²SCAN, HSE06, dielectric-dependent hybrid and spin–orbit levels of a strained layer in the DFT code, 2 runs (20 atoms): 163 to 424 s each on 16 vCPUs (AMD EPYC, Intel Xeon).", "r²SCAN relaxation of the superlattice (120 atoms): 697 s on 16 vCPUs (Intel Xeon)."]}